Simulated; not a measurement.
{"formula": "Tb7CoI12", "space_group": "R-3", "property": "lattice thermal conductivity", "of": {"temperature_K": 300}, "method": {"name": "the phonons' Boltzmann equation with three-phonon, four-phonon and isotope scattering, and wave-like tunnelling between branches, on forces from r²SCAN+rVV10", "program": "Our DFT code, phono3py 4.13 and FourPhonon 1.3, with our own scripts for the force constants", "known_error": "In our test of r²SCAN near 300 K on 44 crystals that are bonded in three dimensions, it lay typically 13% above single crystals' measured values and 50% above polycrystals', and one in ten was off by a factor of 2."}, "notes": ["The crystal is taken as perfectly ordered, and any mixing of its elements on one kind of site, as in a solid solution, would usually lower the conductivity, and greatly if their masses differ widely.", "The conductivity is a mean over directions, for the perfect lattice as it is at 0 K, whether or not that survives to this temperature.", "The force constants were fitted to the forces in 70 randomly displaced supercells, without the long-range forces of Born charges, for which the crystal's gap in r²SCAN+rVV10 is too narrow.", "The strongest bonds set the cubic forces' share, which says little of a loosely held atom.", "The carriers' medians are weighted by the heat that each mode carries, and that of the free path needn't be the product of the other two. These medians follow whichever modes still carry the heat, so more scattering can raise them.", "Branches are counted from the lowest at each wavevector.", "The phonons' mesh has 375 wavevectors, and a listed mode's share of the heat is that of all its equivalent wavevectors together. The modes nearest Γ also stand for the longer waves that the mesh misses, so their shares, and those of the lowest frequencies, depend on the mesh.", "Tunnelling between branches is in the conductivity, and is left out of the shares of the heat and of the medians.", "The 4f levels of Tb, which scatter phonons and hold heat in a real crystal, are left out.", "An element's sites are numbered in the order in which the structure lists them.", "Wavevectors q are in the reciprocal axes of the conventional cell. After ≡ comes the shortest equivalent one.", "Our tests of these vibrations against measurement had no crystal with a partly filled 4f shell in the core.", "The values leave out spin–orbit coupling.", "The remaining notes are on the crystal's structure and ground state.", "Tb is calculated as trivalent, with its 4f electrons held in the core, so their moment and levels are left out. Its PAW file is pslibrary's, regenerated with an added f projector that was set by agreement with VASP.", "The ground state's values with spin–orbit coupling are our DFT code's without it, plus the changes that VASP finds in r²SCAN, since our DFT code can't add it with our PAW files that hold 4f electrons in the core."], "caution": "The crystal's structure or ground state is in some doubt; see the notes after the results.", "structure": {"cell": {"a": 15.34, "c": 10.715}, "sites": [["Tb", "3a", 0, 0, 0], ["Tb", "18f", 0.043, 0.1563, 0.3629], ["Co", "3b", 0, 0, 0.5], ["I", "18f", 0.0162, 0.5874, 0.1601], ["I", "18f", 0.0508, 0.1819, 0.8389]], "relaxed_in": "r²SCAN+rVV10", "starting_structure": "a calculated one from the Materials Project"}, "values": {"conductivity_W_per_m_K": 0.68, "conductivity_by_axis_W_per_m_K": {"a": 0.68, "b": 0.68, "c": 0.69}, "isotopically_pure_conductivity_W_per_m_K": 0.68, "conductivity_in_100_nm_grains_W_per_m_K": 0.5, "conductivity_by_axis_within_one_100_nm_grain_W_per_m_K": {"a": 0.49, "b": 0.49, "c": 0.54}, "frequency_below_which_heat_is_carried_in_100_nm_grains_cm-1": {"50%": 22, "90%": 81}, "percent_of_heat_by_the_lowest_three_branches_in_100_nm_grains": 73, "lattice_thermal_diffusivity_mm2_per_s": 0.62, "isochoric_heat_capacity_MJ_per_m3_K": 1.11, "heat_carriers": {"median_free_path_nm": 33, "median_speed_km_per_s": 1.4, "median_lifetime_ps": 22, "percent_of_heat_capacity_that_carries_half_the_heat": 0.6}, "frequency_below_which_heat_is_carried_cm-1": {"50%": 20, "90%": 58}, "percent_of_heat_by_frequency_cm-1": {"0 to 20": 52, "20 to 40": 34, "40 to 60": 4, "60 to 80": 2, "80 to 100": 2, "100 to 120": 1, "over 120": 4}, "percent_of_heat_by_branch": {"1": 29, "2": 25, "3": 26, "4": 3, "5": 2, "6": 1, "7 to 60": 14}, "modes_that_carry_the_most_heat": [{"branch": 3, "at": "q = (1/5, 0, 0)", "equivalent_wavevectors": 6, "frequency_cm-1": 13, "speed_km_per_s": 2.6, "lifetime_ps": 52, "percent_of_heat": 7.9}, {"branch": 2, "at": "q = (1/5, 0, 0)", "equivalent_wavevectors": 6, "frequency_cm-1": 8, "speed_km_per_s": 1.6, "lifetime_ps": 81, "percent_of_heat": 5.0}, {"branch": 1, "at": "q = (1/5, 0, 0)", "equivalent_wavevectors": 6, "frequency_cm-1": 7, "speed_km_per_s": 1.5, "lifetime_ps": 83, "percent_of_heat": 4.2}, {"branch": 1, "at": "q = (1/5, 0, 1/5)", "equivalent_wavevectors": 6, "frequency_cm-1": 11, "speed_km_per_s": 1.3, "lifetime_ps": 68, "percent_of_heat": 3.0}, {"branch": 3, "at": "q = (0, 1/5, 1/5)", "equivalent_wavevectors": 6, "frequency_cm-1": 19, "speed_km_per_s": 2.2, "lifetime_ps": 22, "percent_of_heat": 2.8}, {"branch": 3, "at": "q = (1/5, 1/5, 0)", "equivalent_wavevectors": 6, "frequency_cm-1": 22, "speed_km_per_s": 2.3, "lifetime_ps": 24, "percent_of_heat": 2.5}, {"branch": 3, "at": "q = (1/5, 0, 1/5)", "equivalent_wavevectors": 6, "frequency_cm-1": 20, "speed_km_per_s": 2.3, "lifetime_ps": 18, "percent_of_heat": 2.5}, {"branch": 1, "at": "q = (0, 1/5, 1/5)", "equivalent_wavevectors": 6, "frequency_cm-1": 12, "speed_km_per_s": 1.5, "lifetime_ps": 39, "percent_of_heat": 2.1}], "heat_capacity_weighted_anharmonic_linewidth_percent_of_frequency": 2.1, "cubic_forces_at_classical_thermal_displacements_percent_of_harmonic": 20, "four_phonon_percent_of_heat_carrying_phonons_scattering": 7, "tunnelling_percent_of_conductivity": 11}, "ground_state": {"method": "r²SCAN+rVV10", "program": "our DFT code", "energy_above_hull_meV_per_atom": 0, "magnetic_order_without_4f_moments": "none"}, "notes_on_the_results": {"notes": ["The conductivity would be 7% higher without four-phonon scattering, and 1% higher in the relaxation-time approximation.", "Our own correction for the longest sound waves, which phono3py's mesh samples poorly, gives 13% of the conductivity.", "The grains' walls are taken to scatter every phonon. The conductivity in grains includes 0.07 W/(m K) of tunnelling, which was calculated again with the walls' scattering added to the modes' widths. The values by axis within one grain include tunnelling.", "Tunnelling isn't calculated again for the mean values without four-phonon scattering and with one isotope of each element, but is held at 0.07 W/(m K).", "By the fitted force constants, the lowest optical mode at Γ is 36 cm⁻¹, with 99% of its kinetic energy on I (99% on I1); and the lowest mode of the waves that double the cell, at q = (0, 1/2, 1) ≡ (1/2, 1/2, 0), is 23 cm⁻¹, with 50% of its kinetic energy on I (34% on I2 and 16% on I1) and 48% on Tb (36% on Tb2 and 11% on Tb1). Under 40 cm⁻¹ the fit can be off by tens of cm⁻¹, and can hide a weak instability. A mode can be low because its atoms are heavy, so these shares needn't show which atom is held most loosely.", "A separate calculation of its harmonic spectrum, by frozen waves, found no imaginary mode at its own wavevectors.", "The remaining notes are on the crystal's structure and ground state.", "The ground state's band edges weren't searched for again with spin–orbit coupling, so its gap with that may be too wide.", "In r²SCAN+rVV10, a gap as narrow as this crystal's is often half the real one, or less."]}, "run_times": {"this_property": ["Drawing of randomly displaced supercells: 2 s on 4 vCPUs (Intel Xeon).", "Our DFT code, r²SCAN+rVV10 single point, 74 runs: from 47 s (60 atoms, 9 k-points) to 7.9 min (100 atoms, 16 k-points) on 16 vCPUs, summing to 3.6 h.", "phono3py and FourPhonon, phonon Boltzmann transport with three-phonon scattering and randomly sampled four-phonon processes, after a fit of force constants to given forces (20 atoms, 375 three-phonon q-points): 2.9 min on 16 vCPUs (Intel Xeon).", "Together these used 58 vCPU-hours."]}}